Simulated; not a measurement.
{"formula": "Mg3Pd2Ag3", "space_group": "P-62m", "property": "optical response and colour of a metal", "method": {"name": "r²SCAN", "program": "dft", "known_error": "In our tests on 21 metals, its reflectance near 633 nm missed the measured one by 4 percentage points in the median, but by 19 to 28 in copper, TiN and AuAl₂, and in an earlier test by 38 in VN."}, "notes": ["The spectrum is that of independent particles, without local fields or spin–orbit coupling. The free electrons' damping isn't calculated, but taken as 0.1 eV. The transitions between bands are smeared by 0.1 eV, and their lifetimes, which would smooth peaks and dips, are left out.", "A reflectance is a flat surface's at normal incidence, and the colour is that of its mirror reflection in daylight. They and ε are means over polarisations. The film is free-standing and has that mean ε, and the sunlight is AM1.5G. The sphere is far smaller than the wavelength, and a value for a range is a mean over photon energy.", "r²SCAN puts the filled d bands of Ag too high, so any transitions from them begin too low, in a true metal by some tenths of an eV.", "The lowest plasmon is taken as the first energy at which ε₁ rises through zero with an ε₂ under 2, or under 5 if that zero is sharp. The strongest peak of energy loss can lie far higher."], "values": {"unscreened_plasma_energy_of_free_electrons_eV": 6.9, "least_unscreened_plasma_energy_over_polarisations_eV": 6.09, "polarisation_of_plasmon_and_onset": "across c", "lowest_plasmon_eV": 7.69, "interband_onset_eV": null, "reflectance_percent": {"450 nm": 57, "550 nm": 70, "633 nm": 85, "650 nm": 86}, "permittivity_at_633_nm": {"ε1": -14, "ε2": 5.1}, "interband_ε2": {"0.5 eV": 103, "0.75 eV": 35, "1 eV": 22, "1.25 eV": 15, "1.5 eV": 7.5, "2 eV": 4.4, "3 eV": 6.7, "5 eV": 3.2}, "plasmonic_quality_−ε1/ε2_at_633_nm": 2.7, "colour_CIELAB": {"L*": 88, "a*": 6, "b*": 13, "C*": 14}, "sunlight_absorbed_by_an_opaque_piece_percent": 19, "daylight_through_a_10_nm_film_percent": 48, "width_of_hyperbolic_range_eV": 0.0, "absorption_of_a_small_sphere_in_water_um2_per_um3": {"400 to 700 nm": 28, "700 to 1350 nm": 1.6}, "mean_interband_ε2_from_800_to_2500_nm": 29}, "structure": {"cell": {"a": 7.287, "c": 2.984}, "sites": [["Mg", "3f", 0.406, 0, 0], ["Pd", "2d", "1/3", "2/3", 0.5], ["Ag", "3g", 0.7715, 0, 0.5]], "relaxed_in": "r²SCAN", "starting_structure": "a calculated one from the Alexandria database"}, "ground_state": {"method": "r²SCAN", "program": "dft", "energy_above_hull_meV_per_atom": 69, "magnetic_order": "none"}, "notes_on_the_results": {"notes": ["The free electrons' plasma energy is 6.90 eV (7.3 across c and 6.1 along c). The plasmon is given for light polarised across c, where the crystal conducts best. With the transitions between bands, the lowest plasmon lies at 7.69 eV, where that polarisation's ε₁ rises through zero and ε₂, with the free electrons' part, is 1.8. By axis, the lowest plasmons are: 7.69 eV across c and 7.63 eV along c.", "Up to 8 eV, the mean ε₂ of the transitions between bands has a local peak of 7.4 at 2.8 eV. For light polarised across c, the ε₂ of the transitions between bands is already over 1 at 0.3 eV, the lowest energy that is looked at, so no onset is given. A clear window, in which it stays under 1 just above the plasmon, is looked for only where the plasmon lies under 5 eV.", "At 633 nm, depending on the polarisation, it reflects 86% across c and 81% along c, a contrast of 5 points.", "The absorption of a small sphere of it in water has no strong, clear peak between 0.5 and 5 eV, but rises to 114 μm² per μm³ by 5 eV. The sphere's plasmon needs ε₁ near −3.5 and a small ε₂."]}, "run_times": {"this_property": ["r²SCAN single point with independent-particle optics (8 atoms, 540 k-points, 115 bands, k·p interpolation between the k-points): 1.9 min on 4 vCPUs (AMD EPYC)."]}}